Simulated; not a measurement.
{"formula": "Be4Si2O7(OH)2", "space_group": "Cmc2_1", "property": "a first look at the mean thermal expansion and, from orthorhombic up, each axis's", "method": {"name": "quasi-harmonic phonons in a learned potential, starting from the crystal as relaxed in r²SCAN", "program": "the learned potential PET-OMAD", "settings": {"potential": "PET-OMAD"}, "run_in": "PET-OMAD", "by_quantity": ["bulk modulus: PET-OMAD, Reuss's bound at 300 K, on a structure that the potential relaxed and DFT didn't", "Grüneisen parameter: PET-OMAD, quasi-harmonic to first order, on a structure that the potential relaxed and DFT didn't, at 300 K", "heat capacity: PET-OMAD, quasi-harmonic to first order, at constant pressure, on a structure that the potential relaxed and DFT didn't, at 300 K", "linear thermal expansion: PET-OMAD, quasi-harmonic to first order, on a structure that the potential relaxed and DFT didn't, at 300 K; a mean over directions", "mean linear thermal expansion: PET-OMAD, quasi-harmonic to first order, on a structure that the potential relaxed and DFT didn't; a mean over directions"], "in_general": "The potential, not DFT, relaxes the crystal, whose phonons are calculated with it pulled and pushed. Grüneisen's relation gives the expansion, at the volume of 0 K. A potential's phonons can change erratically with strain. Which axis expands most is often wrong. The potential gives the forces and stresses. Our own scripts relax the crystal and take its compliance and force constants by finite differences, phonopy interpolates those, and the scripts sum over the modes.", "caveats": ["In our test PET-OMAD ranked the axes rightly for only 11 of 22 crystals. It leaves out electrons, spins, defects, melting and other changes of phase, and any anharmonicity beyond the modes' shift with strain.", "This first-order formula was chosen here over the full quasi-harmonic one because it matched measured expansions better, and this crystal may have been among those compared."]}, "caution": "Some of these results are doubtful; see the notes after them.", "values": {"mean_linear_thermal_expansion_at_300_K_by_a_learned_potential_in_10⁻⁶/K": 8.2, "mean_linear_thermal_expansion_from_300_to_1000_K_by_a_learned_potential_in_10⁻⁶/K": 12.1, "mean_Grüneisen_parameter_at_300_K_by_a_learned_potential": 0.59, "thermal_pressure_coefficient_at_300_K_by_a_learned_potential_in_MPa/K": 1.47, "Reuss_bulk_modulus_at_300_K_by_a_learned_potential_in_GPa": "60.1 (and 59.2 at 0 K without vibrations)", "heat_capacity_at_constant_pressure_at_300_K_by_a_learned_potential_in_J/(K·mol_of_atoms)": 13.7, "thermal_expansion_along_a_at_300_K_by_a_learned_potential_in_10⁻⁶/K": 6.1, "thermal_expansion_along_b_at_300_K_by_a_learned_potential_in_10⁻⁶/K": 13.2, "thermal_expansion_along_c_at_300_K_by_a_learned_potential_in_10⁻⁶/K": 5.2}, "structure": {"cell": {"a": 8.703, "b": 15.224, "c": 4.564}, "sites": [["Be", "8b", 0.1723, 0.0528, 0], ["Be", "8b", 0.1737, 0.2797, 0.4949], ["H", "4a", 0, 0.1336, 0.7932], ["H", "4a", 0, 0.1997, 0.2804], ["Si", "8b", 0.1749, 0.3859, 0.9966], ["O", "4a", 0, 0.089, 0.9438], ["O", "4a", 0, 0.2439, 0.433], ["O", "4a", 0, 0.4159, 0.9345], ["O", "8b", 0.2065, 0.2905, 0.8448], ["O", "8b", 0.2085, 0.0429, 0.3499], ["O", "8b", 0.2098, 0.3757, 0.345]], "relaxed_in": "r²SCAN", "starting_structure": "a measured one from the Crystallography Open Database"}, "notes_on_the_results": {"notes": ["Thermal expansion, quasi-harmonic to first order, in the learned potential PET-OMAD, which learned PBEsol. The potential itself relaxed the crystal, to 8.90 Å³ per atom, and every value here is for that structure, which DFT didn't relax. The phonons are on a dense mesh, with the crystal pulled and pushed a little. The axes are those of its cell in Cmc2_1, with a = 8.70, b = 15.21 and c = 4.57 Å. The values along them are very unsure: the length of our pulls alone can part two equivalent directions by 10 × 10⁻⁶/K, as it did when hcp Zr was treated as orthorhombic. In our test PET-OMAD ranked the axes rightly for only 11 of 22 crystals. It leaves out electrons, spins, defects, melting and other changes of phase, and any anharmonicity beyond the modes' shift with strain.", "At 300 K the mean linear coefficient is 8.2 × 10⁻⁶/K: 6.1 along a, 13.2 along b and 5.2 along c. The mean coefficient is 1.7 at 100 K, 5.1 at 200 K, 10.2 at 400 K, 11.5 at 500 K, 12.9 at 700 K and 13.7 at 1000 K, and averages 12.1 from 300 to 1000 K. The modes and the stiffness are kept as at 0 K, so a real crystal's coefficient usually rises further when hot.", "At 300 K the coefficient is the mean Grüneisen parameter, 0.59, times the heat capacity, 2.51 J/(K cm³), over three times the bulk modulus, 60.0 GPa by Reuss's bound, all at the volume that zero-point motion gives at 0 K. The first two multiply to the thermal pressure coefficient, by which the pressure rises at fixed volume: 1.47 MPa/K.", "The lowest third of the modes, at 258 cm⁻¹ on average and with 74% of their kinetic energy on O, have a Grüneisen parameter of 0.45, and add 3.3 × 10⁻⁶/K to the mean coefficient. For the middle third (589 cm⁻¹, 47% on O) those are 0.84 and 3.9, and for the highest (1220 cm⁻¹, 38% on O) 0.52 and 1.0.", "If the cell were held, the thermal pressure would grow by 1.36 along a, 1.63 along b and 1.27 along c, in MPa/K. The compliances that turn that into strain, at the volume of 0 K, are S₁₁ = 5.02, S₂₂ = 8.33, S₃₃ = 4.75, S₁₂ = −0.11, S₁₃ = −0.45 and S₂₃ = −0.15 per TPa.", "Zero-point motion changes the static crystal's volume by +1.43%, and warming to 300 K by a further +0.32%. That takes the bulk modulus from the static crystal's 59.2 GPa to 60.1. The heat capacity at 300 K is 13.6 J/(K·mol of atoms) at constant volume, and 13.7 at constant pressure."], "on_the_method": {"caveats": ["The phonons are on a dense mesh, with the crystal pulled and pushed a little. The axes are those of its cell in Cmc2_1, with a = 8.70, b = 15.21 and c = 4.57 Å. The values along them are very unsure: the length of our pulls alone can part two equivalent directions by 10 × 10⁻⁶/K, as it did when hcp Zr was treated as orthorhombic."]}}, "run_times": {"this_calculation": ["The learned potential PET-OMAD, relaxation (34 atoms): 17 s on 4 vCPUs (AMD EPYC).", "The learned potential PET-OMAD, relaxation, and quasi-harmonic phonons in supercells (34-atom unit cell): 5.5 min on 16 vCPUs (AMD EPYC).", "Together these used 88 vCPU-minutes."]}}